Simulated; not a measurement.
{"formula": "BaY2Ni4Ga2", "space_group": "C2/m", "property": "Bader charges", "method": {"name": "r²SCAN, with Bader's analysis of the density", "program": "our DFT code", "known_error": "In our tests on over 100 crystals, our DFT code's and VASP's mean charges of an element differed by 0.01 e in the median, and by about 0.3 e at most, in perchlorates, where our DFT code's match a calculation with all the electrons."}, "notes": ["Sites are numbered by element in the order of the structure's list, and are given only where an element's atoms differ by 0.05 e or more.", "A Bader charge is not an oxidation state: in a salt it's usually smaller, and in an alloy it also counts how the atoms share the space.", "Our own script averages the atoms' charges, and gives any maximum of the density on a bond between two like atoms of a non-metal or metalloid to those atoms.", "Electrons between the atoms, as in an electride, count as an atom's unless the density has a maximum there."], "structure": {"cell": {"a": 10.571, "b": 4.121, "c": 8.011, "beta": 99.56}, "sites": [["Ba", "2a", 0, 0, 0], ["Y", "4i", 0.3761, 0, 0.611], ["Ni", "4i", 0.0922, 0, 0.6227], ["Ni", "4i", 0.2552, 0, 0.909], ["Ga", "4i", 0.317, 0, 0.228]], "relaxed_in": "r²SCAN", "starting_structure": "a calculated one from the Open Quantum Materials Database"}, "values": {"mean_charges_e": {"Ba": 1.07, "Y": 1.56, "Ni": -0.82, "Ga": -0.46}, "charges_of_unlike_sites_e": {"Ni1": -1.03, "Ni2": -0.6}, "mean_basin_volumes_Å3": {"Ba": 25.5, "Y": 17.0, "Ni": 18.1, "Ga": 20.0}}, "ground_state": {"method": "r²SCAN", "program": "our DFT code", "energy_above_hull_meV_per_atom": 83, "magnetic_order": "none"}, "run_times": {"this_property": ["Our DFT code, r²SCAN single point with Bader charges (9 atoms, 576 k-points): 22 s on 16 vCPUs (AMD EPYC)."]}}